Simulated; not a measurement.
{"formula": "Sm2O2Se", "space_group": "P-3m1", "property": "lattice thermal conductivity", "of": {"temperature_K": 300}, "method": {"name": "the phonons' Boltzmann equation with three-phonon, four-phonon and isotope scattering, and wave-like tunnelling between branches, on forces from r²SCAN", "program": "Our DFT code, phono3py 4.13 and FourPhonon 1.3, with our own scripts for the force constants", "known_error": "In our test of r²SCAN near 300 K on 44 crystals that are bonded in three dimensions, it lay typically 13% above single crystals' measured values and 50% above polycrystals', and one in ten was off by a factor of 2."}, "notes": ["The crystal is taken as perfectly ordered, and any mixing of its elements on one kind of site, as in a solid solution, would usually lower the conductivity, and greatly if their masses differ widely.", "The conductivity is a mean over directions, for the perfect lattice as it is at 0 K, whether or not that survives to this temperature.", "The force constants were fitted to the forces in 114 randomly displaced supercells, with Born charges found by perturbation theory in our DFT code with r²SCAN.", "The strongest bonds set the cubic forces' share, which says little of a loosely held atom.", "The carriers' medians are weighted by the heat that each mode carries, and that of the free path needn't be the product of the other two. These medians follow whichever modes still carry the heat, so more scattering can raise them.", "Branches are counted from the lowest at each wavevector.", "The phonons' mesh has 2,601 wavevectors, and a listed mode's share of the heat is that of all its equivalent wavevectors together. The modes nearest Γ also stand for the longer waves that the mesh misses, so their shares, and those of the lowest frequencies, depend on the mesh.", "Tunnelling between branches is in the conductivity, and is left out of the shares of the heat and of the medians.", "The grains' walls are taken to scatter every phonon. The values by axis within one grain have the bulk crystal's tunnelling.", "The 4f levels of Sm, which scatter phonons and hold heat in a real crystal, are left out.", "Wavevectors q are in the reciprocal axes of the conventional cell.", "Our tests of these vibrations against measurement had no crystal with a partly filled 4f shell in the core.", "The remaining notes are on the crystal's structure and ground state.", "Sm is calculated as trivalent, with its 4f electrons held in the core, so their moment and levels are left out. Its PAW file is pslibrary's, regenerated with an added f projector that was set by agreement with VASP.", "Sm's empty 4f level may really lie below the conduction band, and narrow the gap.", "The gap in r²SCAN is usually too narrow, unless a real 4f level lies inside it."], "caution": "The crystal's structure or ground state is in some doubt; see the notes after the results.", "values": {"conductivity_W_per_m_K": 13, "conductivity_by_axis_W_per_m_K": {"a": 15, "b": 15, "c": 9.8}, "isotopically_pure_conductivity_W_per_m_K": 15, "conductivity_in_100_nm_grains_W_per_m_K": 8.4, "conductivity_by_axis_within_one_100_nm_grain_W_per_m_K": {"a": 9.7, "b": 9.7, "c": 5.9}, "frequency_below_which_heat_is_carried_in_100_nm_grains_cm-1": {"50%": 90, "90%": 145}, "percent_of_heat_by_the_lowest_three_branches_in_100_nm_grains": 73, "lattice_thermal_diffusivity_mm2_per_s": 6.9, "isochoric_heat_capacity_MJ_per_m3_K": 1.94, "heat_carriers": {"median_free_path_nm": 46, "median_speed_km_per_s": 2.4, "median_lifetime_ps": 19, "percent_of_heat_capacity_that_carries_half_the_heat": 3.5}, "frequency_below_which_heat_is_carried_cm-1": {"50%": 79, "90%": 132}, "percent_of_heat_by_frequency_cm-1": {"0 to 20": 2, "20 to 40": 15, "40 to 60": 17, "60 to 80": 17, "80 to 100": 20, "100 to 120": 14, "120 to 140": 7, "140 to 160": 4, "over 160": 4}, "percent_of_heat_by_branch": {"1": 30, "2": 26, "3": 26, "4": 7, "5": 5, "6": 1, "7 to 15": 5}, "modes_that_carry_the_most_heat": [{"branch": 3, "at": "q = (1/17, 0, 0)", "equivalent_wavevectors": 6, "frequency_cm-1": 29, "speed_km_per_s": 5.0, "lifetime_ps": 100, "percent_of_heat": 3.7}, {"branch": 1, "at": "q = (1/17, 0, 0)", "equivalent_wavevectors": 6, "frequency_cm-1": 15, "speed_km_per_s": 2.6, "lifetime_ps": 160, "percent_of_heat": 1.6}, {"branch": 3, "at": "q = (1/17, 0, 1/9)", "equivalent_wavevectors": 6, "frequency_cm-1": 40, "speed_km_per_s": 5.0, "lifetime_ps": 46, "percent_of_heat": 1.4}, {"branch": 1, "at": "q = (0, 2/17, 1/9)", "equivalent_wavevectors": 6, "frequency_cm-1": 34, "speed_km_per_s": 2.4, "lifetime_ps": 230, "percent_of_heat": 1.3}, {"branch": 2, "at": "q = (0, 1/17, 1/9)", "equivalent_wavevectors": 6, "frequency_cm-1": 23, "speed_km_per_s": 2.8, "lifetime_ps": 130, "percent_of_heat": 1.3}, {"branch": 1, "at": "q = (0, 1/17, 1/9)", "equivalent_wavevectors": 6, "frequency_cm-1": 22, "speed_km_per_s": 2.8, "lifetime_ps": 130, "percent_of_heat": 1.2}, {"branch": 3, "at": "q = (1/17, 1/17, 1/9)", "equivalent_wavevectors": 12, "frequency_cm-1": 57, "speed_km_per_s": 4.8, "lifetime_ps": 25, "percent_of_heat": 1.1}, {"branch": 3, "at": "q = (1/17, 1/17, 0)", "equivalent_wavevectors": 6, "frequency_cm-1": 50, "speed_km_per_s": 4.8, "lifetime_ps": 45, "percent_of_heat": 1.1}], "heat_capacity_weighted_anharmonic_linewidth_percent_of_frequency": 1.2, "cubic_forces_at_classical_thermal_displacements_percent_of_harmonic": 15, "four_phonon_percent_of_heat_carrying_phonons_scattering": 5, "tunnelling_percent_of_conductivity": 1}, "structure": {"cell": {"a": 3.935, "c": 6.943}, "sites": [["Sm", "2d", "1/3", "2/3", 0.2895], ["O", "2d", "1/3", "2/3", 0.6254], ["Se", "1a", 0, 0, 0]], "relaxed_in": "r²SCAN", "starting_structure": "a measured one from the Crystallography Open Database"}, "ground_state": {"method": "r²SCAN", "program": "our DFT code", "energy_above_hull_meV_per_atom": 0, "magnetic_order_without_4f_moments": "none"}, "notes_on_the_results": {"notes": ["The conductivity would be 7% higher without four-phonon scattering, and 2% lower in the relaxation-time approximation.", "Our own correction for the longest sound waves, which phono3py's mesh samples poorly, gives 6% of the conductivity.", "By the fitted force constants, the lowest optical mode at Γ is 106 cm⁻¹, moving the atoms mostly perpendicular to c, with 98% of its kinetic energy on Sm; and the lowest mode of the waves that double the cell, at A, is 62 cm⁻¹, moving the atoms mostly perpendicular to c, with 92% of its kinetic energy on Sm.", "A separate calculation of its harmonic spectrum, by frozen waves, found no imaginary mode at its own wavevectors.", "The remaining notes are on the crystal's structure and ground state.", "Learned potentials relaxed some other structures of this formula and put them higher, and DFT didn't calculate them, so one may still be lower."]}, "run_times": {"this_property": ["Drawing of randomly displaced supercells: 1 s on 4 vCPUs (AMD EPYC).", "Our DFT code, r²SCAN single point, 116 runs: from 9 s (20 atoms, 8 k-points) to 35 s (30 atoms, 8 k-points) on 4 vCPUs (AMD EPYC), summing to 33 min.", "Our DFT code, r²SCAN single point, 2 runs (30 atoms, 18 k-points): 13 to 22 s each on 16 vCPUs (AMD EPYC).", "Our DFT code, r²SCAN DFPT permittivity and Born charges with their ground state (5 atoms, 144 k-points, 144-point k-mesh for the field's response in a reduced basis, 400-point k-mesh for the sum of the electric susceptibility): 69 s on 4 vCPUs (AMD EPYC).", "phono3py and FourPhonon, phonon Boltzmann transport with three-phonon scattering and randomly sampled four-phonon processes, after a fit of force constants to given forces (5 atoms, 2,601 three-phonon q-points): 2.6 min on 16 vCPUs (AMD EPYC).", "Together these used 3.1 vCPU-hours."]}}